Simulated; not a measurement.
{"formula": "TiO(SO4)", "space_group": "C2/c", "property": "Bader charges", "method": {"name": "r²SCAN, with Bader's analysis of the density", "program": "our DFT code", "known_error": "In our tests on over 100 crystals, our DFT code's and VASP's mean charges of an element differed by 0.01 e in the median, and by about 0.3 e at most, in perchlorates, where our DFT code's match a calculation with all the electrons."}, "notes": ["Sites are numbered by element in the order of the structure's list, and are given only where an element's atoms differ by 0.05 e or more.", "A Bader charge is not an oxidation state: in a salt it's usually smaller, and in an alloy it also counts how the atoms share the space.", "Our own script averages the atoms' charges, and gives any maximum of the density on a bond between two like atoms of a non-metal or metalloid to those atoms.", "The remaining notes are on the crystal's structure and ground state.", "In a wide-gap oxide of Ti, V, Nb, Ta, Mo or W, the gap in r²SCAN is typically 0 to 15% below the measured edge of absorption, by our tests."], "values": {"mean_charges_e": {"Ti": 2.4, "S": 4.14, "O": -1.31}, "charges_of_unlike_sites_e": {"Ti1": 2.43, "Ti2": 2.38, "O1": -1.38, "O2": -1.36, "O3": -1.03, "O4": -1.4, "O5": -1.38}, "mean_basin_volumes_Å3": {"Ti": 7.0, "S": 3.4, "O": 14.7}}, "structure": {"cell": {"a": 5.145, "b": 13.783, "c": 9.489, "beta": 89.94}, "sites": [["Ti", "4c", 0.25, 0.25, 0], ["Ti", "4e", 0, 0.0887, 0.25], ["S", "8f", 0.2499, 0.3919, 0.4331], ["O", "8f", 0.0092, 0.3481, 0.0851], ["O", "8f", 0.0515, 0.1851, 0.5912], ["O", "8f", 0.201, 0.1709, 0.1566], ["O", "8f", 0.2219, 0.0313, 0.6698], ["O", "8f", 0.2268, 0.0699, 0.4216]], "relaxed_in": "r²SCAN", "starting_structure": "a calculated one from the Materials Project"}, "ground_state": {"method": "r²SCAN", "program": "our DFT code", "energy_above_hull_meV_per_atom": 0, "magnetic_order": "none"}, "run_times": {"this_property": ["Our DFT code, r²SCAN single point with Bader charges (28 atoms, 108 k-points): 18 s on 16 vCPUs (AMD EPYC)."]}}